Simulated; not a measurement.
{"formula": "Sc3CoRu2Ga3", "space_group": "P-62m", "property": "magnetic ground state among collinear orders", "method": {"name": "r²SCAN", "program": "dft", "known_error": "On metals of V to Ni other than oxides and halides in our tests, it told rightly whether a magnet has a net moment or is an antiferromagnet in 82 of 96, made strong magnets' net moments 14% too large on average, and gave moments to 13 of 22 that have no magnetic order. Its competing phases and elements may have used any of our builds. Put on one zero, their energies agreed within 0.13 meV per atom in nine of ten, but about one magnetic run in fifty ended in another state."}, "notes": ["The moments are spins alone, and a site's is that within a sphere whose radius is about 0.4 of its atom's shortest bond.", "The polarisation is averaged over about 0.1 eV.", "Moments that are too large can reverse the polarisation's sign, as they do in iron.", "r²SCAN puts the magnetic metals Cr, Fe and Co too low in energy beside many of their compounds, so one that has been made can seem unstable, most of all where that element is among its competing phases.", "In our tests r²SCAN made most magnetic metals' net moments too large, a few by over half. A weak moment can be several times too large, and even a large one may not be real."], "caution": "Some of these results are doubtful; see the notes after them.", "structure": {"cell": {"a": 7.073, "c": 3.336}, "sites": [["Sc", "3f", 0.3933, 0, 0], ["Co", "1a", 0, 0, 0], ["Ru", "2d", "1/3", "2/3", 0.5], ["Ga", "3g", 0.7386, 0, 0.5]], "relaxed_in": "r²SCAN", "starting_structure": "a calculated one from the Alexandria database"}, "values": {"magnetic_order": "ferromagnetic", "kind_of_order_is_decided_in_this_method": false, "net_moment_μB_per_formula_unit": 0.44, "magnetisation_T": 0.035, "site_moments_μB": {"Co": 0.79, "Ru": -0.06}, "spin_polarisation_at_fermi_level_percent": 7, "list_of_orders": [{"order": "parallel spins", "energy_meV_per_magnetic_atom": 0}, {"order": "spins opposed in none of the Co–Co pairs at 3.31 Å and 2/3 at 7.10 Å", "energy_meV_per_magnetic_atom": 0.6}, {"order": "spins opposed in half of the Co–Co pairs at 3.31 Å and none at 7.10 Å", "energy_meV_per_magnetic_atom": 24}, {"order": "spins opposed in half of the Co–Co pairs at 3.31 Å and 2/3 at 7.10 Å", "energy_meV_per_magnetic_atom": 25}]}, "ground_state": {"method": "r²SCAN", "program": "dft", "energy_above_hull_meV_per_atom": 84}, "notes_on_the_results": {"notes": ["By their coarse meshes of k-points, the list's energies can be several meV off.", "The magnetic order is undecided, since the lowest states are too close to rank with confidence. One of them has opposed spins and no net moment, and the values are for another.", "This is the lowest state found from seven collinear starts. The list's distances and energies, per Co, are from rougher runs with fewer k-points, on the structure relaxed from parallel spins. With the two compared states relaxed and with the full k-points, the best other state lies 0.8 meV per Co higher. The list leaves out the state without moments, which lies at +68."]}}